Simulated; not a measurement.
{"formula": "Cs2Sc2ZrS6", "space_group": "C2/m", "property": "band gap under pressure", "method": {"name": "r²SCAN+rVV10, from cells of slightly less and more volume with the shape and atoms relaxed, at 0 K", "program": "dft", "known_error": "In our tests of r²SCAN on nine mostly stiff crystals without moments, the gap's dE/d ln V was on average 1.0 eV from the measured one and its dE/dP 7 meV per GPa, though a soft crystal's error per GPa can be many times that."}, "notes": ["The remaining notes are on the crystal's structure and ground state.", "The gap in r²SCAN+rVV10 is typically 20 to 30% too narrow, by our tests."], "caution": "Some of these results are doubtful; see the notes after them.", "values": {"gap_slope_with_pressure_meV_per_GPa": -49.2, "gap_slope_with_log_volume_eV": 2.16, "least_direct_gap_slope_with_log_volume_eV": 0.46, "hydrostatic_bulk_modulus_GPa": 43.9}, "structure": {"cell": {"a": 6.508, "b": 11.279, "c": 8.428, "beta": 105.07}, "sites": [["Cs", "4g", 0, 0.167, 0], ["Sc", "4h", 0, 0.3331, 0.5], ["Zr", "2c", 0, 0, 0.5], ["S", "4i", 0.2739, 0, 0.3264], ["S", "8j", 0.2247, 0.1649, 0.6738]], "relaxed_in": "r²SCAN+rVV10", "starting_structure": "a calculated one from the Alexandria database"}, "ground_state": {"method": "r²SCAN+rVV10", "program": "dft", "energy_above_hull_meV_per_atom": 0, "band_gap_eV": 1.85, "magnetic_order": "none"}, "notes_on_the_results": {"notes": ["With 2% less and more volume (steps of 0.02 in ln V), and the shape and atoms relaxed, the pressure changes by +0.92 and −0.84 GPa, which is a bulk modulus of 43.9 GPa. Each 1% of volume changes a by 0.31%, b by 0.28% and c by 0.40%, and the angles too.", "The r²SCAN+rVV10 gap changes by −44 meV when squeezed and by +42 meV when stretched, so dE/d ln V is 2.16 eV and dE/dP is −49.2 meV per GPa.", "The least direct gap changes by −10 meV when squeezed and by +8 meV when stretched, so its dE/d ln V is 0.46 eV and its dE/dP is −10.4 meV per GPa.", "A slope of under 1 eV in the volume is within the method's error, so even its sign is unsure."]}, "run_times": {"this_property": ["r²SCAN+rVV10 relaxation in a fixed cell, 7 runs (11 atoms, 144 k-points): from 11 s (1 step) to 25 s (3 steps) on 16 vCPUs (Intel Xeon), summing to 2.0 min.", "r²SCAN+rVV10 single point with band energies, 3 runs (11 atoms, 30 k-points, bands at 44 k-points): 6 to 10 s each on 16 vCPUs (Intel Xeon), summing to 24 s.", "Together these used 38 vCPU-minutes."]}}